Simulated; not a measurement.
{"formula": "Au4SnBi2Sb", "space_group": "I4/mmm", "property": "Mössbauer parameters", "of": {"nucleus": "197Au"}, "method": {"name": "r²SCAN+rVV10", "program": "dft", "known_error": "Those of linear gold(I) were 11 to 38% too small, and those of square-planar gold(III) up to 1.9 mm/s off, most of all where the measured one is near zero."}, "notes": ["Spin–orbit coupling is left out, which can move the gradients at and beside Au, Sn, Bi and Sb. In our tests it moved some heavy elements' by next to nothing, and Bi's in Bi₂Se₃ by over half.", "The line was fitted to shifts from −1.47 to +2.45 mm/s, so one outside that range may be further off."], "caution": "Some of these results are doubtful; see the notes after them.", "values": {"sites": {"Au1": {"isomer_shift_mm_per_s": null, "quadrupole_splitting_mm_per_s": 0.7, "Vzz_1e21_V_per_m2": 6.15, "asymmetry": 0.68, "Vzz_axis": "at right angles to c (towards a neighbouring Sn)"}, "Au2": {"isomer_shift_mm_per_s": null, "quadrupole_splitting_mm_per_s": 0.02}}}, "structure": {"cell": {"a": 5.765, "c": 11.529}, "sites": [["Au", "4c", 0, 0.5, 0], ["Au", "4e", 0, 0, 0.2476], ["Sn", "2a", 0, 0, 0], ["Bi", "4d", 0, 0.5, 0.25], ["Sb", "2b", 0, 0, 0.5]], "relaxed_in": "r²SCAN+rVV10", "starting_structure": "a calculated one from the Alexandria database"}, "ground_state": {"method": "r²SCAN+rVV10", "program": "dft", "energy_above_hull_meV_per_atom": 46, "magnetic_order": "none"}, "notes_on_the_results": {"notes": ["The parameters are for atoms at rest. Velocities are for the γ ray of 77.3 keV. The splitting has the sign of eQVzz, for the ground level's tabulated quadrupole moment Q of +547 mb (Stone, IAEA, INDC(NDS)-0833, 2021). A site's number counts its element's sites in the structure's order.", "At Au1 the isomer shift comes out as +4.25 mm/s.", "At Au2 the isomer shift comes out as +4.30 mm/s.", "At Au2, a coarser mesh of k-points changes the quadrupole splitting by 0.02 mm/s.", "So its gradient, in 10²¹ V/m², isn't given as a value: Vzz = +0.168 along c (along its bonds to Sb and Sn) and η = 0.", "By Löwdin's projections in the DFT code, Au1's d orbitals hold 9.63 electrons, and dxy + dx²−y² − (dxz + dyz)/2 − dz² is 0.00, with z along the axis of Vzz; Au2's d orbitals hold 9.64 electrons, and dxy + dx²−y² − (dxz + dyz)/2 − dz² is 0.00, with z along the axis of Vzz. These counts move charge from anions to cations, so they compare only between sites with like neighbours, and to about 0.03 electron. A positive imbalance makes Vzz more positive, but uneven p orbitals, which aren't counted, often outweigh it.", "The isomer shift is against a source in Pt, from the density at the nucleus by a straight line that is fitted to the measured shifts of 12 sites. It misses those by nearly a fifth of their range, so the shift isn't given as a value.", "The remaining notes are on the crystal's structure and ground state.", "The crystal's relaxation began in space group Fmmm with 8 atoms in the primitive cell, and ended within 0.03 Å of the higher symmetry of space group I4/mmm."]}, "run_times": {"this_property": ["r²SCAN+rVV10 single point with electric field gradients (8 atoms, 2,025 k-points): 98 s on 4 vCPUs (Intel Xeon).", "r²SCAN+rVV10 single point with electric field gradients on a coarser k-mesh as a check (8 atoms, 972 k-points): 95 s on 4 vCPUs (Intel Xeon).", "r²SCAN+rVV10 single point (8 atoms, 432 k-points): 36 s on 4 vCPUs (AMD EPYC).", "Together these used 15 vCPU-minutes."]}}